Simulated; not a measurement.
{"formula": "Li2ZnCl4", "space_group": "Pnma", "property": "spin–orbit splittings at the band edges", "method": {"name": "r²SCAN with spin–orbit coupling", "program": "dft", "known_error": "In our tests on 11 semiconductors with no atom heavier than tellurium, r²SCAN's split-off energies were typically 5% under the measured ones (in Carrier and Wei, arXiv:cond-mat/0403409), while its gaps are usually too narrow, and its spin splittings have had only one test against measurement (Sakano et al., arXiv:1205.3005)."}, "notes": ["The bands, and so the gap, were made self-consistent with spin–orbit coupling, with no atom moved.", "The crystal has an inversion, which with time reversal keeps every level twofold, so no band's spins are split.", "The remaining notes are on the crystal's structure and ground state.", "The gap of a halide in r²SCAN is typically 25 to 35% too narrow, by our tests."], "caution": "Some of these results are doubtful; see the notes after them.", "values": {"r²SCAN_gap_without_the_coupling_eV": 5.44, "r²SCAN_gap_with_the_coupling_eV": 5.41, "valence_top_at": "Γ", "conduction_bottom_at": "Γ", "valence_spin_splitting_meV": 0, "valence_spin_splitting_coefficient_α_eV_Å": 0, "conduction_spin_splitting_meV": 0, "conduction_spin_splitting_coefficient_α_eV_Å": 0}, "structure": {"cell": {"a": 12.722, "b": 7.383, "c": 6.082}, "sites": [["Li", "4a", 0, 0, 0], ["Li", "4c", 0.2311, 0.25, 0.4943], ["Zn", "4c", 0.4113, 0.25, 0.9166], ["Cl", "4c", 0.074, 0.25, 0.7462], ["Cl", "4c", 0.411, 0.25, 0.2837], ["Cl", "8d", 0.1657, 0.5071, 0.2509]], "relaxed_in": "r²SCAN", "starting_structure": "a measured one from the Crystallography Open Database"}, "ground_state": {"method": "r²SCAN", "program": "dft", "energy_above_hull_meV_per_atom": 0, "magnetic_order": "none"}, "notes_on_the_results": {"notes": ["Without the coupling, the valence edge at Γ has three levels within 100 meV. With it, the second pair of levels there lies 54 meV lower than the first, and the third 158 meV lower. The closest fit to one threefold level has a split-off energy of 107 meV. That doesn't count as a value, since without the coupling another level lies only 40 meV beyond them, and may be among those pairs.", "Without the coupling, the conduction edge isn't a threefold level that lies clear of the other bands, so it gets no split-off energy."]}, "run_times": {"this_property": ["r²SCAN+SOC single point with band energies (28 atoms, 18 k-points, with a search for the band edges over many further k-points): 27 s on 16 vCPUs (AMD EPYC)."]}}